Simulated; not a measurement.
{"material": "amorphous Zn₂SnO₄", "nominal_atomic_percent": {"O": 57.14, "Sn": 14.29, "Zn": 28.57}, "how_its_cells_were_made": "The learned potential PET-MAD-S 1.6 cooled 6 melts of about 98 atoms (starting temperature 3100 to 3900 K) at 68 to 87 K/ps, with its pressure corrected to DFT's, to 45% of their starting temperature, and then to 300 K in a few ps. VASP, in r²SCAN+rVV10 without spin, then relaxed each glass's atoms and volume at 0 K. Springs kept the hot anions from pairing. So fast a quench leaves more disorder than a real glass has, and the composition may really crystallise or unmix.", "cell": "Number 5 of 6. One cell's values scatter about the glass's.", "atoms_in_the_cell": {"O": 56, "Sn": 14, "Zn": 28}, "structure": {"method": "A learned potential's quench, last relaxed in r²SCAN+rVV10 by our DFT code.", "cubic_cell_side_angstrom": 10.693, "positions_angstrom": {"O": [[5.3, 9.66, 10.09], [0.28, 1.51, 1.08], [8.99, 5.48, 9.22], [6.2, 7.74, 3.58], [10.48, 9.43, 1.9], [5.63, 0.3, 2.74], [6.4, 1.91, 6.1], [0.4, 6.58, 3.42], [2.76, 9.02, 3.01], [3.81, 1.98, 3.89], [8.93, 8.06, 4.6], [1.28, 4.39, 8.53], [6.09, 5.38, 2.03], [10.6, 8.73, 7.54], [0.94, 4.32, 0.63], [9.76, 3.61, 5.9], [7.18, 10.0, 5.24], [8.62, 6.78, 1.67], [4.99, 7.41, 5.91], [0.47, 9.53, 4.86], [2.37, 1.9, 9.99], [5.18, 1.48, 0.34], [6.65, 2.97, 3.2], [0.23, 10.23, 9.76], [3.46, 6.09, 3.42], [0.96, 1.7, 5.78], [9.07, 0.33, 6.84], [2.35, 7.57, 5.99], [8.64, 8.53, 9.58], [9.03, 1.11, 3.84], [5.64, 9.56, 7.49], [2.63, 9.33, 10.53], [9.79, 2.45, 8.93], [8.04, 1.18, 0.93], [1.31, 3.2, 3.27], [2.43, 10.11, 7.64], [7.14, 3.71, 10.59], [9.32, 4.37, 2.89], [3.38, 7.77, 8.48], [4.54, 3.85, 8.78], [7.52, 9.13, 1.34], [10.05, 6.23, 6.59], [2.78, 0.73, 1.72], [4.87, 4.57, 5.39], [3.32, 6.2, 0.17], [7.67, 7.61, 7.31], [7.46, 0.49, 8.97], [2.04, 4.68, 5.61], [6.96, 4.41, 7.59], [3.79, 3.53, 1.33], [3.63, 10.28, 5.33], [6.18, 6.94, 10.12], [7.6, 5.77, 4.84], [4.84, 8.09, 1.48], [0.58, 7.17, 9.58], [3.51, 2.52, 6.76]], "Sn": [[9.51, 7.17, 8.33], [7.02, 7.88, 5.4], [3.87, 8.89, 6.8], [7.0, 0.27, 7.02], [1.47, 8.85, 8.89], [4.2, 7.9, 10.32], [6.45, 10.68, 0.76], [3.48, 6.05, 5.38], [3.73, 0.02, 3.39], [5.35, 3.41, 6.98], [1.96, 2.6, 1.32], [6.67, 7.3, 1.58], [2.44, 2.81, 5.05], [9.11, 6.33, 3.57]], "Zn": [[1.8, 5.67, 9.94], [0.91, 8.5, 3.25], [0.65, 4.95, 2.45], [9.99, 2.03, 6.95], [8.39, 4.89, 6.44], [1.3, 10.23, 1.03], [7.69, 3.89, 1.76], [6.17, 4.74, 3.94], [3.66, 0.39, 10.36], [9.32, 10.19, 8.65], [6.73, 8.51, 8.9], [9.93, 2.84, 4.08], [7.04, 5.29, 9.36], [0.52, 4.72, 6.79], [10.32, 4.2, 9.7], [9.52, 0.56, 2.02], [0.34, 7.81, 5.81], [4.26, 7.86, 3.28], [4.08, 5.4, 1.73], [5.05, 2.37, 2.32], [9.31, 10.14, 4.95], [0.46, 1.43, 9.78], [9.31, 8.48, 0.72], [8.08, 2.13, 9.88], [1.64, 10.6, 5.93], [5.19, 3.33, 10.46], [2.73, 3.1, 8.48], [7.03, 1.2, 4.04]]}}, "density": {"method": "The volume that VASP's r²SCAN+rVV10 gave after the learned potential's quench.", "known_error": "It was 4% from the measured density (root mean square) in 45 oxide glasses and dense films.", "g_per_cm3": 5.96}, "thermal_conductivity": {"method": "Calculated by the harmonic theory of Allen and Feldman, in r²SCAN+rVV10 without spin, by our plane-wave PAW DFT code. That relaxed the cell's atoms again at its volume, to 0.003 eV/Å, and found its force constants by perturbation theory, at 500 eV and Γ. They were interpolated to 4×4×4 wavevectors, with the long-ranged forces of the Born charges. A mode's diffusivity sums its couplings to the others by the heat flux, and we gave that sum's delta function a Gaussian's standard deviation of 0.99 meV, which is four spacings of the lower half of the modes. The modes have Bose–Einstein statistics, and the structure is frozen at every temperature. Anharmonicity, the long free paths of sound waves, any electrons' heat and a film's interfaces are left out.", "known_error": "It usually reads low, and it failed its check on films. For about 55 bulk oxide glasses at room temperature, it gave a median 0.8 of the measured value, and 0.65 to 1.1 for eight in ten. About a quarter of those were measured as diffusivities, which we multiplied by our own heat capacities. For 19 oxide and nitride films the median was 0.8 too, but that range was 0.5 to 1.6, and it predicted the changes between one laboratory's films no better than assuming none. In–Zn and In–Ga–Zn oxides read 0.45 to 0.75, and no oxide of Hf or Zr could be checked. Other temperatures are nearly unchecked, and the cold values can be much lower still, as Si₃N₄'s was at 100 K.", "at_300_k_w_per_m_k": 0.77, "along_x_y_and_z_at_300_k_w_per_m_k": [0.769, 0.814, 0.727], "by_temperature_w_per_m_k": {"100 K": 0.451, "150 K": 0.58, "200 K": 0.667, "250 K": 0.728, "300 K": 0.77, "400 K": 0.82, "500 K": 0.848, "600 K": 0.864}}, "dielectric_response": {"method": "Perturbation theory in r²SCAN+rVV10 by our DFT code, on a shifted 2×2×2 mesh, with the ions' part from the harmonic modes at Γ. One soft mode can dominate that part in a cell.", "known_error": "These weren't themselves checked against measurements. In 356 oxide cells both constants were a median 2% above those of a method in VASP, whose static constant erred by about 25% against measured oxides. That one was 1.6 to 1.8 times too high for five of nine films with much La or Zr, and only 0.4 to 0.6 of the four highest measured constants, those of Nb₂O₅, SrTa₂O₆, LaLuO₃ and a bismuth borate.", "electronic_dielectric_constant": 4.19, "static_dielectric_constant": 12.8, "mean_born_charges_e": {"O": -2.05, "Sn": 3.86, "Zn": 2.16}}, "run_times": ["r²SCAN+rVV10 relaxation, perturbation theory with a field and Allen–Feldman sums in our DFT code (98 atoms): 609 s on 16 vCPUs (AMD EPYC)."]}